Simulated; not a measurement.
{"material": "NbPd₃ on ZnO(10-10)", "family": "contacts to zinc oxide and gallium oxide", "design": {"semiconductor": "ZnO", "face": "(10-10)", "contact": "NbPd3"}, "name": "NbPd₃ on ZnO(10-10)", "semiconductor": "ZnO", "semiconductor_face": "(10-10)", "contact": "NbPd3", "contact_structure": "relaxed from COD 1538101", "contact_space_group": "I4/mmm", "spin": "none, so any magnetic order is left out", "terminating_element": null, "segregated_element": null, "method": "Periodic cells of alternating semiconductor and contact, each with two interfaces and its own orientation of the contact, which takes the strain. The learned potential PET-MAD chose each cell's endings and arrangement. Our DFT code then relaxed all but the semiconductor's middle in r²SCAN (PAW, 480 eV). A barrier joins r²SCAN's Fermi level to the bulk's HSE06 band edges through the electrostatic potential in that middle, with spin–orbit coupling in the valence edge. It and the interface energy are means of the cell's two interfaces. The interface energy is against the bulk semiconductor and the strained contact, whose strain energy is the learned potential's, at the chemical potentials given, which are in the middle of any range that is left free, and against the pure element for any added atoms. That with no reservoir has each cell at the potentials that favour it least, of those that the two crystals allow. A relaxation has settled once its forces are under 0.12 eV/Å and the next step promises under 0.03 eV, or once they are under 0.35 eV/Å and two steps have gained under 0.03 eV.", "check_against_measurements": {"summary": "This method failed its comparison with measurements on such contacts. Against published electron barriers of 28 contacts on ZnO and β-Ga₂O₃, it was 0.57 eV off (root mean square), and 0.28 eV too low on average. The difference between two contacts was 0.75 eV off, which is worse than the 0.25 eV of predicting none, as it makes barriers vary with the metal far more than measured ones do. Compounds and interface energies are unchecked. That comparison came before the search was made to favour stoichiometric faces, and a rerun of most of its cases was still worse than predicting none. The calculated gaps of ZnO and β-Ga₂O₃ are only 2.50 and 4.19 eV, against a measured 3.35 (as quoted in Allen's thesis, University of Canterbury, 2008) and 4.88 (as quoted by Mock et al., Physical Review B 96, 245205, 2017), so hole barriers are probably too low. So these values are this method's, and aren't known to be a real contact's.", "properties": {}}, "notes": ["with one cell, the barrier is that of the arrangement found, and another search could give a different one", "every interface is clean and at 0 K; the search lets the outer 3 to 4 Å of each crystal mix, which for a reactive metal can take up most or all of the contact, as that may be only 11 Å thick", "the search is short and can miss the lowest arrangement, and the barriers have no image lowering or band bending", "the k-mesh is shifted to leave out the zone's centre, so states at a band's very edge aren't sampled; a negative barrier means that the Fermi level lies in the band, and its size is rough", "VASP supplied the band edges' small steps from the k-mesh to the true extrema, and the spin–orbit shift", "in choosing the cells, any more or less O than a stoichiometric face has was priced at whichever end of the semiconductor's range of chemical potentials favours it least"], "caution": "Some of these results are doubtful; see the notes after them.", "electron_barrier_eV": -0.13, "hole_barrier_eV": 2.63, "hse06_band_gap_eV": 2.5, "interface_energy_J_per_m2": 0.81, "interface_energy_with_no_reservoir_J_per_m2": 0.81, "values_are": "means over the cells", "cells_without_a_result": 0, "barrier_standard_error_eV": 0.27, "barrier_standard_error_is": "from the 0.27 eV by which such a contact's cells usually scatter", "chemical_potentials_against_the_elements_eV": {"Zn": -1.64, "O": -1.64, "Nb": -0.89, "Pd": -0.3}, "cells": [{"contact_face": "(112)", "contact_strains_percent": [-0.2, -5.3], "area_angstrom2": 50.8, "formula": "Nb12O54Pd36Zn54", "electron_barrier_eV": -0.13, "hole_barrier_eV": 2.63, "interface_energy_J_per_m2": 0.81, "k_mesh": [6, 4, 1], "largest_force_eV_per_angstrom": 0.044, "relaxation_settled": true, "thickest_mixed_layer_angstrom": 0.0, "contact_atoms": 48, "contact_atoms_over_3.6_angstrom_from_the_semiconductors": 32, "structure_from_the_learned_potential": {"lattice_angstrom": [[0.0, 5.226, 0.0], [-9.716, 0.0, 0.0], [-2.313, 0.016, 40.022]], "species": ["Nb", "Pd", "Pd", "Pd", "Nb", "Pd", "Pd", "Pd", "Pd", "Pd", "Pd", "Pd", "Pd", "Pd", "Nb", "Nb", "Zn", "Zn", "Zn", "O", "O", "O", "O", "O", "O", "Zn", "Zn", "Zn", "O", "Zn", "O", "Zn", "O", "Zn", "O", "O", "Zn", "O", "Zn", "Zn", "O", "O", "O", "Zn", "Zn", "Zn", "Zn", "O", "Zn", "O", "Zn", "O", "Zn", "O", "Zn", "O", "Zn", "O", "Zn", "O", "Zn", "O", "Zn", "O", "Zn", "O", "Zn", "O", "Zn", "O", "Zn", "O", "Zn", "O", "Zn", "O", "Zn", "O", "Zn", "O", "Zn", "O", "Zn", "O", "Zn", "O", "Zn", "O", "Zn", "O", "Zn", "O", "Zn", "O", "Zn", "Zn", "Zn", "O", "O", "O", "Zn", "Zn", "O", "Zn", "O", "O", "Zn", "O", "Zn", "O", "Zn", "O", "Zn", "Zn", "Zn", "O", "O", "O", "O", "O", "O", "Zn", "Zn", "Zn", "Nb", "Nb", "Pd", "Pd", "Pd", "Pd", "Pd", "Pd", "Pd", "Pd", "Pd", "Nb", "Pd", "Pd", "Pd", "Nb", "Nb", "Nb", "Pd", "Pd", "Pd", "Pd", "Pd", "Pd", "Nb", "Nb", "Pd", "Pd", "Pd", "Pd", "Pd", "Pd"], "cartesian_positions_angstrom": [[-1.423, 3.031, -16.582], [-3.847, 1.717, -16.6], [-3.823, 4.347, -16.596], [-1.375, 0.408, -16.519], [-6.295, 3.034, -16.508], [-6.259, 0.411, -16.468], [-8.69, 4.339, -16.5], [-8.694, 1.718, -16.497], [-2.272, 1.72, -14.36], [-4.638, 3.066, -14.372], [-2.238, 4.337, -14.276], [-7.037, 1.726, -14.221], [-7.062, 4.327, -14.176], [-9.568, 3.052, -14.191], [-4.67, 0.397, -13.883], [-9.586, 0.447, -13.322], [-1.51, 2.821, -12.217], [-8.083, 2.852, -12.165], [-5.261, 2.622, -12.094], [-4.662, 0.568, -12.052], [-1.228, 0.615, -12.042], [-8.226, 0.538, -12.039], [-1.632, 3.207, -10.334], [-4.91, 3.166, -10.292], [-8.093, 3.2, -10.269], [-1.598, 5.188, -10.217], [-4.837, 5.138, -10.196], [-8.094, 5.182, -10.158], [-3.218, 0.581, -9.345], [-3.246, 2.555, -9.376], [-6.451, 0.576, -9.329], [-0.022, 2.57, -9.336], [-9.712, 0.599, -9.29], [-6.505, 2.546, -9.278], [-3.243, 3.209, -7.53], [-0.008, 3.216, -7.494], [-3.231, 5.191, -7.441], [-6.482, 3.216, -7.462], [-6.472, 5.194, -7.415], [-0.003, 5.196, -7.407], [-4.846, 0.613, -6.542], [-8.091, 0.616, -6.531], [-1.628, 0.616, -6.531], [-1.632, 2.595, -6.539], [-4.845, 2.593, -6.531], [-8.113, 2.594, -6.521], [-4.857, 0.001, -4.649], [-4.856, 3.246, -4.688], [-1.621, -0.001, -4.644], [-1.621, 3.244, -4.692], [-8.097, 0.001, -4.643], [-8.099, 3.248, -4.68], [-6.478, 2.62, -3.74], [-6.478, 0.64, -3.74], [-3.239, 2.62, -3.74], [-3.239, 0.64, -3.74], [0.0, 2.62, -3.74], [0.0, 0.64, -3.74], [-3.239, 0.008, -1.87], [-3.239, 3.253, -1.87], [0.0, 0.008, -1.87], [0.0, 3.253, -1.87], [-6.478, 0.008, -1.87], [-6.478, 3.253, -1.87], [-4.858, 2.62, -0.935], [-4.858, 0.64, -0.935], [-1.619, 2.62, -0.935], [-1.619, 0.64, -0.935], [-8.097, 2.62, -0.935], [-8.097, 0.64, -0.935], [-1.619, 0.008, 0.935], [-1.619, 3.253, 0.935], [-8.097, 0.008, 0.935], [-8.097, 3.253, 0.935], [-4.858, 0.008, 0.935], [-4.858, 3.253, 0.935], [-3.239, 2.62, 1.87], [-3.239, 0.64, 1.87], [0.0, 2.62, 1.87], [0.0, 0.64, 1.87], [-6.478, 2.62, 1.87], [-6.478, 0.64, 1.87], [0.0, 0.008, 3.74], [0.0, 3.253, 3.74], [-6.478, 0.008, 3.74], [-6.478, 3.253, 3.74], [-3.239, 0.008, 3.74], [-3.239, 3.253, 3.74], [-1.62, 2.615, 4.644], [-1.618, 0.637, 4.679], [-8.096, 2.614, 4.646], [-8.095, 0.634, 4.691], [-4.859, 2.617, 4.651], [-4.86, 0.636, 4.687], [-1.604, 5.214, 6.522], [-4.87, 5.213, 6.532], [-8.085, 5.214, 6.54], [-8.088, 3.236, 6.53], [-1.625, 3.236, 6.53], [-4.867, 3.233, 6.541], [-9.714, 2.592, 7.406], [-3.243, 2.592, 7.42], [-3.234, 0.614, 7.464], [-6.482, 2.588, 7.441], [-9.708, 0.613, 7.493], [-6.473, 0.606, 7.528], [-3.211, 5.176, 9.282], [-0.006, 3.227, 9.287], [-9.696, 5.197, 9.337], [-3.261, 3.205, 9.33], [-6.469, 5.182, 9.375], [-6.494, 3.208, 9.344], [-1.62, 2.589, 10.167], [-4.876, 2.545, 10.201], [-8.118, 2.588, 10.206], [-4.807, 0.573, 10.294], [-1.622, 0.606, 10.273], [-8.084, 0.608, 10.332], [-8.49, 3.238, 12.029], [-5.048, 3.202, 12.057], [-1.488, 3.184, 12.042], [-4.463, 5.261, 12.097], [-1.632, 0.256, 12.168], [-8.192, 0.229, 12.218], [-0.118, 3.081, 13.315], [-5.042, 3.028, 13.888], [-0.139, 0.463, 14.192], [-2.643, 1.734, 14.179], [-2.672, 4.358, 14.228], [-7.467, 1.743, 14.28], [-5.068, 0.474, 14.379], [-7.437, 4.353, 14.363], [-1.018, 1.742, 16.513], [-1.012, 4.349, 16.505], [-3.448, 3.039, 16.475], [-3.413, 0.436, 16.511], [-8.333, 3.038, 16.522], [-5.885, 1.749, 16.607], [-5.86, 4.347, 16.61], [-8.286, 0.434, 16.586], [-1.937, 3.044, 18.794], [-6.825, 3.045, 18.823], [-6.768, 0.433, 18.896], [-1.899, 0.433, 18.829], [-4.334, 1.743, 18.856], [-9.222, 1.744, 18.876], [-4.332, 4.351, 18.859], [-9.221, 4.349, 18.872], [-0.371, 0.432, 21.231], [-5.2, 0.432, 21.202], [-5.253, 3.046, 21.131], [-0.405, 3.047, 21.2], [-2.798, 4.356, 21.156], [-7.686, 4.356, 21.176], [-2.8, 1.736, 21.16], [-7.689, 1.738, 21.173]]}, "structure_relaxed_in_r2scan": {"lattice_angstrom": [[0.0, 5.226, 0.0], [-9.716, 0.0, 0.0], [-2.354, 0.01, 39.937]], "species": ["Nb", "Pd", "Pd", "Pd", "Nb", "Pd", "Pd", "Pd", "Pd", "Pd", "Pd", "Pd", "Pd", "Pd", "Nb", "Nb", "Zn", "Zn", "Zn", "O", "O", "O", "O", "O", "O", "Zn", "Zn", "Zn", "O", "Zn", "O", "Zn", "O", "Zn", "O", "O", "Zn", "O", "Zn", "Zn", "O", "O", "O", "Zn", "Zn", "Zn", "Zn", "O", "Zn", "O", "Zn", "O", "Zn", "O", "Zn", "O", "Zn", "O", "Zn", "O", "Zn", "O", "Zn", "O", "Zn", "O", "Zn", "O", "Zn", "O", "Zn", "O", "Zn", "O", "Zn", "O", "Zn", "O", "Zn", "O", "Zn", "O", "Zn", "O", "Zn", "O", "Zn", "O", "Zn", "O", "Zn", "O", "Zn", "O", "Zn", "Zn", "Zn", "O", "O", "O", "Zn", "Zn", "O", "Zn", "O", "O", "Zn", "O", "Zn", "O", "Zn", "O", "Zn", "Zn", "Zn", "O", "O", "O", "O", "O", "O", "Zn", "Zn", "Zn", "Nb", "Nb", "Pd", "Pd", "Pd", "Pd", "Pd", "Pd", "Pd", "Pd", "Pd", "Nb", "Pd", "Pd", "Pd", "Nb", "Nb", "Nb", "Pd", "Pd", "Pd", "Pd", "Pd", "Pd", "Nb", "Nb", "Pd", "Pd", "Pd", "Pd", "Pd", "Pd"], "cartesian_positions_angstrom": [[-1.348, 3.041, -16.527], [-3.8, 1.724, -16.57], [-3.77, 4.354, -16.559], [-1.327, 0.416, -16.5], [-6.227, 3.04, -16.456], [-6.23, 0.414, -16.436], [-8.634, 4.353, -16.444], [-8.644, 1.726, -16.438], [-2.248, 1.73, -14.343], [-4.6, 3.073, -14.332], [-2.229, 4.348, -14.239], [-7.023, 1.732, -14.184], [-7.038, 4.331, -14.114], [-9.558, 3.091, -14.147], [-4.626, 0.414, -13.944], [-9.578, 0.466, -13.388], [-1.505, 2.814, -12.212], [-8.087, 2.823, -12.14], [-5.411, 2.61, -12.111], [-4.634, 0.596, -12.098], [-1.188, 0.688, -12.023], [-8.24, 0.622, -12.033], [-1.649, 3.233, -10.33], [-4.936, 3.176, -10.33], [-8.121, 3.226, -10.251], [-1.6, 5.217, -10.258], [-4.847, 5.152, -10.27], [-8.121, 5.212, -10.194], [-3.236, 0.59, -9.364], [-3.274, 2.565, -9.412], [-6.456, 0.588, -9.35], [-0.048, 2.584, -9.336], [-9.724, 0.618, -9.269], [-6.518, 2.562, -9.291], [-3.255, 3.214, -7.541], [-0.018, 3.225, -7.477], [-3.239, 5.197, -7.48], [-6.487, 3.224, -7.462], [-6.474, 5.204, -7.453], [-0.009, 5.202, -7.415], [-4.852, 0.616, -6.549], [-8.089, 0.62, -6.533], [-1.643, 0.619, -6.532], [-1.649, 2.598, -6.55], [-4.85, 2.597, -6.542], [-8.117, 2.598, -6.529], [-4.857, 0.003, -4.666], [-4.857, 3.246, -4.685], [-1.622, -0.001, -4.658], [-1.623, 3.243, -4.688], [-8.095, 0.001, -4.656], [-8.099, 3.248, -4.674], [-6.478, 2.62, -3.74], [-6.478, 0.64, -3.74], [-3.239, 2.62, -3.74], [-3.239, 0.64, -3.74], [0.0, 2.62, -3.74], [0.0, 0.64, -3.74], [-3.239, 0.008, -1.87], [-3.239, 3.253, -1.87], [0.0, 0.008, -1.87], [0.0, 3.253, -1.87], [-6.478, 0.008, -1.87], [-6.478, 3.253, -1.87], [-4.858, 2.62, -0.935], [-4.858, 0.64, -0.935], [-1.619, 2.62, -0.935], [-1.619, 0.64, -0.935], [-8.097, 2.62, -0.935], [-8.097, 0.64, -0.935], [-1.619, 0.008, 0.935], [-1.619, 3.253, 0.935], [-8.097, 0.008, 0.935], [-8.097, 3.253, 0.935], [-4.858, 0.008, 0.935], [-4.858, 3.253, 0.935], [-3.239, 2.62, 1.87], [-3.239, 0.64, 1.87], [0.0, 2.62, 1.87], [0.0, 0.64, 1.87], [-6.478, 2.62, 1.87], [-6.478, 0.64, 1.87], [0.0, 0.008, 3.74], [0.0, 3.253, 3.74], [-6.478, 0.008, 3.74], [-6.478, 3.253, 3.74], [-3.239, 0.008, 3.74], [-3.239, 3.253, 3.74], [-1.621, 2.615, 4.659], [-1.618, 0.635, 4.677], [-8.094, 2.613, 4.661], [-8.094, 0.631, 4.69], [-4.859, 2.617, 4.669], [-4.86, 0.634, 4.687], [-1.597, 5.216, 6.533], [-4.864, 5.214, 6.546], [-8.066, 5.216, 6.554], [-8.072, 3.236, 6.536], [-1.626, 3.237, 6.536], [-4.862, 3.233, 6.552], [-9.706, 2.595, 7.422], [-3.24, 2.597, 7.461], [-3.227, 0.617, 7.469], [-6.475, 2.59, 7.486], [-9.696, 0.617, 7.483], [-6.459, 0.606, 7.546], [-3.194, 5.184, 9.3], [0.011, 3.238, 9.276], [-9.665, 5.205, 9.345], [-3.256, 3.209, 9.357], [-6.438, 5.186, 9.419], [-6.475, 3.21, 9.371], [-1.592, 2.608, 10.205], [-4.866, 2.548, 10.281], [-8.113, 2.612, 10.263], [-4.777, 0.572, 10.341], [-1.592, 0.622, 10.262], [-8.063, 0.627, 10.34], [-8.517, 3.308, 12.031], [-5.069, 3.218, 12.11], [-1.466, 3.245, 12.044], [-4.301, 5.232, 12.123], [-1.622, 0.22, 12.153], [-8.199, 0.211, 12.224], [-0.125, 3.089, 13.396], [-5.075, 3.037, 13.958], [-0.144, 0.487, 14.16], [-2.663, 1.728, 14.129], [-2.679, 4.354, 14.201], [-7.472, 1.745, 14.255], [-5.101, 0.47, 14.348], [-7.453, 4.353, 14.357], [-1.063, 1.75, 16.46], [-1.053, 4.349, 16.455], [-3.467, 3.037, 16.454], [-3.47, 0.437, 16.473], [-8.37, 3.039, 16.517], [-5.928, 1.752, 16.576], [-5.898, 4.347, 16.586], [-8.35, 0.438, 16.542], [-1.945, 3.046, 18.781], [-6.82, 3.047, 18.828], [-6.797, 0.434, 18.858], [-1.915, 0.434, 18.783], [-4.348, 1.74, 18.807], [-9.237, 1.742, 18.833], [-4.342, 4.352, 18.812], [-9.234, 4.35, 18.831], [-0.387, 0.433, 21.174], [-5.228, 0.434, 21.128], [-5.251, 3.047, 21.097], [-0.416, 3.047, 21.172], [-2.811, 4.355, 21.122], [-7.7, 4.352, 21.148], [-2.814, 1.738, 21.124], [-7.706, 1.739, 21.142]]}}], "notes_on_the_results": {"notes": ["at electron barriers under 0.37 eV the Fermi level is inside r²SCAN's own conduction band, whose electrons may hold the barrier up"]}, "run_times": ["structure search with the learned potential PET-MAD (156 atoms): 859 s on 16 vCPUs (AMD EPYC).", "r²SCAN relaxation in our DFT code (156 atoms): 329 s on 16 vCPUs (AMD EPYC).", "r²SCAN single point in our DFT code (156 atoms): 858 s on 16 vCPUs (AMD EPYC)."]}